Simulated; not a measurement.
{"formula": "MgV2O2F6", "space_group": "P1", "property": "Bader charges", "method": {"name": "r²SCAN+U (U = 1 eV on V), with Bader's analysis of the density", "program": "our DFT code", "known_error": "In our tests on over 100 crystals, our DFT code's and VASP's mean charges of an element differed by 0.01 e in the median, and by about 0.3 e at most, in perchlorates, where our DFT code's match a calculation with all the electrons."}, "notes": ["A Bader charge is not an oxidation state: in a salt it's usually smaller, and in an alloy it also counts how the atoms share the space.", "Our own script averages the atoms' charges, and gives any maximum of the density on a bond between two like atoms of a non-metal or metalloid to those atoms.", "The remaining notes are on the crystal's structure and ground state.", "In our tests on five chlorides and bromides, the gap in r²SCAN with a U was up to 1.5 eV too narrow. We have tested no fluoride, whose gap may be several eV too narrow.", "r²SCAN+U can choose the wrong magnetic order, or give one to a crystal that really has none.", "A U can give moments to a compound with one d electron that really has none, as it does the metal SrVO₃, and VO₂, whose ions really pair."], "caution": "The crystal's structure or ground state is in some doubt; see the notes after the results.", "structure": {"cell": {"a": 5.144, "b": 5.974, "c": 5.42, "alpha": 83, "beta": 102.75, "gamma": 96.18}, "sites": [["Mg", "1a", 0, 0, 0], ["V", "1a", 0.4757, 0.2135, 0.5663], ["V", "1a", 0.9593, 0.5205, 0.2476], ["O", "1a", 0.2358, 0.4653, 0.4477], ["O", "1a", 0.715, 0.3664, 0.4491], ["F", "1a", 0.0847, 0.691, 0.9728], ["F", "1a", 0.2774, 0.1528, 0.8234], ["F", "1a", 0.2806, 1.0461, 0.3174], ["F", "1a", 0.6817, 0.9726, 0.7245], ["F", "1a", 0.8507, 0.289, 0.03], ["F", "1a", 0.8203, 0.7934, 0.2534]], "relaxed_in": "r²SCAN+U (U = 1 eV on V)", "starting_structure": "a calculated one from the Materials Project"}, "values": {"mean_charges_e": {"Mg": 1.8, "V": 2.27, "O": -0.93, "F": -0.75}, "mean_basin_volumes_Å3": {"Mg": 4.6, "V": 7.8, "O": 16.6, "F": 16.4}}, "ground_state": {"method": "r²SCAN+U", "program": "our DFT code", "energy_above_hull_meV_per_atom": 102, "magnetic_order": "ferromagnetic", "kind_of_order_is_decided_in_this_method": false}, "notes_on_the_results": {"notes": ["The basins leave out 6% of the cell, where the density is under 0.001 electrons per bohr³.", "The remaining notes are on the crystal's structure and ground state.", "The crystal's relaxation moved far from the starting structure.", "Another structure of this formula, one from the Materials Project in space group P1 too but with its atoms arranged differently, lies 39 meV per atom below the crystal.", "The magnetic order is undecided, since the lowest states are too close to rank with confidence."]}, "run_times": {"this_property": ["Our DFT code, r²SCAN+U single point with Bader charges (11 atoms, 384 k-points, spin-polarised): 81 s on 16 vCPUs (Intel Xeon)."]}}